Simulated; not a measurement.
{"formula": "Ba2SnBi3", "space_group": "Pnma", "property": "orbital make-up of the electronic states", "method": {"name": "r²SCAN+rVV10, with Löwdin's projections of the states", "program": "our DFT code", "known_error": "In our tests on 61 crystals, our DFT code and VASP agreed within 0.05 eV on a centre and 1 point on a share nine times in ten, but another choice of orbitals often changes a share by 10 to 60% of itself, and typically moves a centre by 0.1 eV, or by 0.3 for an early metal's d and 0.7 for a metal's p."}, "notes": ["Our DFT code projects the states on free atoms' orbitals, made orthogonal by Löwdin's method, and our own script averages over energy, so counts and shares are approximate.", "A shell's centre is the mean energy of the middle 80% of its filled states, over all its element's atoms, and its marks are the means around their 10% and 90% points. Its count includes its share of the bonds, so a formally empty shell has one too.", "Energies are from the Fermi level, and states are counted down to −17 eV. A shell may have gaps between its marks, so its centre is a mean and needn't be a level. Weight in a distant band can pull a mark far out, and the centre too.", "Densities of states are of both spins, and are converged to about 5%, except beside narrow peaks and in dips. Those at the Fermi level are averaged over about 0.1 eV, so beside a steep edge they take in its tail.", "The rest of the states lies in shells that aren't named, such as most elements' outer s, or in no orbital, as between the atoms. Most metals' empty p shells aren't projected on, so their neighbours' counts and shares take in part of that weight.", "The empty d shell of Ba is projected on for the shares, and not for the counts.", "The d shell of Ba is wide enough to take in part of the neighbours' states, so its weight at the Fermi level can be too high.", "These states are calculated without spin–orbit coupling, which would split Ba 5p, Bi 6p and Sn 5p."], "structure": {"cell": {"a": 7.761, "b": 5.216, "c": 21.917}, "sites": [["Ba", "4c", 0.1752, 0.25, 0.2134], ["Ba", "4c", 0.192, 0.25, 0.4249], ["Sn", "4c", 0.4658, 0.25, 0.5648], ["Bi", "4c", 0.0391, 0.25, 0.651], ["Bi", "4c", 0.1418, 0.25, 0.8131], ["Bi", "4c", 0.2241, 0.25, 0.0489]], "relaxed_in": "r²SCAN+rVV10", "starting_structure": "a calculated one from the Alexandria database"}, "values": {"filled_shells": {"Ba 5p": {"electrons_per_atom": 6.0, "centre_eV": -14.19, "lower_mark_eV": -14.4, "upper_mark_eV": -13.8}, "Sn 5s": {"electrons_per_atom": 1.6, "centre_eV": -7.18, "lower_mark_eV": -10.4, "upper_mark_eV": -2.8}, "Sn 5p": {"electrons_per_atom": 2.6, "centre_eV": null, "lower_mark_eV": null, "upper_mark_eV": -0.7}, "Bi 6s": {"electrons_per_atom": 1.9, "centre_eV": -10.77, "lower_mark_eV": -11.8, "upper_mark_eV": -7.3}, "Bi 6p": {"electrons_per_atom": 3.9, "centre_eV": -2.21, "lower_mark_eV": -5.1, "upper_mark_eV": -0.7}}, "states_at_the_fermi_level_per_eV_per_atom": 0.32, "mean_states_per_eV_per_atom_in_ranges_from_the_fermi_level": {"−1.5 to 0 eV": 0.52, "−0.3 to 0 eV": 0.33, "0 to 0.3 eV": 0.32, "0 to 1.5 eV": 0.46}, "shares_at_the_fermi_level_percent": {"Bi 6p": 53, "Ba 5d": 21, "Sn 5p": 15, "Sn 5s": 4, "Bi 6s": 3, "the rest": 4}, "states_at_the_fermi_level_per_eV_per_atom_of_its_element": {"Ba 5d": 0.2, "Sn 5s": 0.081, "Sn 5p": 0.29, "Bi 6s": 0.021, "Bi 6p": 0.34}}, "ground_state": {"method": "r²SCAN+rVV10", "program": "our DFT code", "energy_above_hull_meV_per_atom": 43, "magnetic_order": "none"}, "notes_on_the_results": {"notes": ["Part of Sn 5p lies far down, among the s bands, which pull its lower mark down to −9.3 eV, and can pull its centre too, which comes out at −3.12 eV, so neither is given as a value.", "Within 1.5 eV of the Fermi level the density of states, per eV and atom and averaged over about 0.1 eV, is highest (0.85) at the upper end of that range. Within 1.5 eV of the Fermi level it is lowest (0.31) at −0.05 eV.", "The remaining notes are on the crystal's structure and ground state.", "Spin–orbit coupling takes the ground state's density of states at the Fermi level from 0.32 to 0.40 per eV per atom."]}, "run_times": {"this_property": ["Our DFT code, r²SCAN+rVV10 single point with density of states, 2 runs (24 atoms, 105 k-points, 351-point k-mesh for the density of states): 2.7 to 2.9 min each on 16 vCPUs (Intel Xeon).", "Of these, the runs added for the analysis of the shells (methods run: r²SCAN+rVV10) used 43 vCPU-minutes.", "Of these, the runs added for the analysis of the Fermi level (methods run: r²SCAN+rVV10) used 46 vCPU-minutes.", "A calculation may also rest on runs that weren't added for it."]}}